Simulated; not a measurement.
{"formula": "Li2V2Se3S", "space_group": "P3m1", "property": "Bader charges", "method": {"name": "r²SCAN, with Bader's analysis of the density", "program": "our DFT code", "known_error": "In our tests on over 100 crystals, our DFT code's and VASP's mean charges of an element differed by 0.01 e in the median, and by about 0.3 e at most, in perchlorates, where our DFT code's match a calculation with all the electrons."}, "notes": ["Sites are numbered by element in the order of the structure's list, and are given only where an element's atoms differ by 0.05 e or more.", "A Bader charge is not an oxidation state: in a salt it's usually smaller, and in an alloy it also counts how the atoms share the space.", "Our own script averages the atoms' charges, and gives any maximum of the density on a bond between two like atoms of a non-metal or metalloid to those atoms.", "The remaining notes are on the crystal's structure and ground state.", "r²SCAN can choose the wrong magnetic order, or give one to a crystal that really has none."], "caution": "The crystal's structure or ground state is in some doubt; see the notes after the results.", "values": {"mean_charges_e": {"Li": 0.89, "V": 1.36, "Se": -1.1, "S": -1.23}, "charges_of_unlike_sites_e": {"V1": 1.4, "V2": 1.33}, "mean_basin_volumes_Å3": {"Li": 3.6, "V": 10.6, "Se": 27.7, "S": 25.4}}, "structure": {"cell": {"a": 3.464, "c": 13.176}, "sites": [["Li", "1a", 0, 0, 0], ["Li", "1a", 0, 0, 0.4911], ["V", "1a", 0, 0, 0.2322], ["V", "1a", 0, 0, 0.7433], ["Se", "1b", "1/3", "2/3", 0.624], ["Se", "1b", "1/3", "2/3", 0.8621], ["Se", "1c", "2/3", "1/3", 0.3529], ["S", "1c", "2/3", "1/3", 0.1236]], "relaxed_in": "r²SCAN", "starting_structure": "a calculated one from the Open Quantum Materials Database"}, "ground_state": {"method": "r²SCAN", "program": "our DFT code", "energy_above_hull_meV_per_atom": 59, "magnetic_order": "antiferromagnetic"}, "notes_on_the_results": {"notes": ["The remaining notes are on the crystal's structure and ground state.", "A non-collinear magnetic order, of which none was calculated, is likely to be lower.", "In its magnetic order, a distortion shifts atoms by up to 0.02 Å, which is averaged out in the structure that is given.", "Calculated moments can open a gap as narrow as this crystal's in one that is really a metal, as r²SCAN's do in TaSe₂, though a real gap may also be wider."]}, "run_times": {"this_property": ["Our DFT code, r²SCAN single point with Bader charges (32 atoms, 144 k-points, spin-polarised): 3.0 min on 16 vCPUs (Intel Xeon)."]}}